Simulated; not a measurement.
{"formula": "LiSrAlF6", "space_group": "P-31c", "property": "relaxed structure and ground state", "method": {"name": "rev-vdW-DF2", "program": "VASP 6.6.1", "in_general": "The crystal is relaxed with density functional theory in VASP, a plane-wave PAW code, using rev-vdW-DF2, a nonlocal van der Waals functional, with spin. DFT starts from a learned potential's guess (PET-MAD or PET-OMat) where that lies near the starting structure, and from the starting structure too where the guess goes far. A few collinear magnetic orders are tried wherever a moment survives, and the relaxation keeps the starting symmetry unless such an order lowers it. All this is at 0 K, for perfectly ordered crystals, without zero-point energy, spin–orbit coupling or a Hubbard U. VASP gives the energies, forces and stresses, and our own optimiser moves the atoms and the cell, with the stress corrected for the finite cutoff."}, "values": {"volume_Å3_per_atom": 12.9, "density_g_per_cm3": 3.37, "formation_energy_eV_per_atom": -3.714, "band_gap_eV": 7.35, "least_direct_gap_eV": 7.38, "magnetic_order": "none"}, "structure": {"cell": {"a": 5.107, "c": 10.277}, "sites": [["Li", "2c", "1/3", "2/3", 0.25], ["Sr", "2b", 0, 0, 0], ["Al", "2d", "2/3", "1/3", 0.25], ["F", "12i", 0.0288, 0.386, 0.6481]], "relaxed_in": "rev-vdW-DF2", "starting_structure": "a calculated one from the Materials Project", "before_relaxation": {"space_group": "P-31c", "cell": {"a": 5.04, "c": 10.247}, "sites": [["Li", "2c", "1/3", "2/3", 0.25], ["Sr", "2b", 0, 0, 0], ["Al", "2d", "2/3", "1/3", 0.25], ["F", "12i", 0.0279, 0.3861, 0.649]]}}, "notes_on_the_results": {"notes": ["Relaxed LiSrAlF₆: space group P-31c, 18 atoms in the primitive cell, 12.90 Å³ per atom, 3.37 g/cm³", "Neighbours: Li has 6 F at 2.02 Å [LiF₆ octahedron, angles 75 to 96°]. Sr has 6 F at 2.44 Å [SrF₆ octahedron, angles 85 to 95°]. Al has 6 F at 1.83 Å [AlF₆ octahedron, angles 85 to 94°]. F has 1 Al at 1.83 Å, 1 Li at 2.02 Å and 1 Sr at 2.44 Å. The shortest Li–Al distance is 2.95 Å, Li–Sr 3.91 Å and Sr–Al 3.91 Å.", "Formation energy: −3.714 eV per atom, from bcc Li (space group Im-3m), fcc Sr (space group Fm-3m), fcc Al (space group Fm-3m) and F₂ molecules.", "Magnetism: no moments survive from a start with parallel spins.", "Band gap (rev-vdW-DF2): 7.35 eV, indirect, from a point near k = (0.22, 0.21, 0.4) to Γ. The least direct gap is 7.38 eV, at Γ. Here k is in the reciprocal axes of the conventional cell."]}, "run_times": {"this_calculation": ["VASP, rev-vdW-DF2 single point, 2 runs (18 atoms): 1.8 min (108 k-points) and 2.3 min (32 k-points, spin-polarised, light settings) on 32 vCPUs (AMD EPYC).", "The learned potential PET-OMat, finite-difference Hessian to precondition DFT's relaxation (18 atoms): 8 s on 4 vCPUs (Intel Xeon).", "VASP, rev-vdW-DF2 relaxation (18 atoms, 32 k-points, 3 steps): 1.7 min on 32 vCPUs (AMD EPYC).", "VASP, rev-vdW-DF2 single point with band energies (18 atoms, 48 k-points, bands at 81 k-points): 3.3 min on 32 vCPUs (AMD EPYC).", "Together these used 4.9 vCPU-hours."]}}